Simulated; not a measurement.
{"formula": "NaTl3U2Te6", "space_group": "C2/m", "property": "relaxed structure and formation energy", "method": {"name": "r²SCAN+rVV10", "program": "dft", "known_error": "On compounds of Pa to Cm in our tests, with or without rVV10, it missed over 50 measured formation enthalpies by 0.07 to 0.08 eV per atom and 147 volumes by 2.2% on average. Its competing phases and elements may have used any of our builds. Put on one zero, their energies agreed within 0.13 meV per atom in nine of ten, but about one magnetic run in fifty ended in another state."}, "notes": ["A learned potential took the relaxation's first steps, and DFT finished it. No distortion of lower symmetry was looked for, except any that an order of spins or orbitals brings, so the crystal may be unstable against one.", "The values with spin–orbit coupling rest on a further run, with no atom moved and the spins started along c. All the others leave it out. With Pa to Cm we haven't tested the coupling's effect on the formation energy against measurement, and it can differ much between functionals and between programs.", "The hull is built from a list of measured and predicted phases of these elements, in the same method. Most of those were relaxed by a learned potential and then loosely by DFT, which in a few left the potential's cell as it was.", "In our tests the cohesive energies of Th to Cm missed by up to 1 eV per atom.", "Without spin–orbit coupling, which lowers free atoms of Tl, Pb, Bi and Po, the cohesive energy is too high.", "A label such as Tl1 counts that element's sites, in the structure's order.", "The formation energy is relative to bcc Na, hcp Tl, α-U and trigonal Te.", "Our list of phases has no other structure of this formula, so none was compared.", "A partly filled 5f shell has several states in r²SCAN, and a calculation can end in one that is up to 0.1 eV per atom above the lowest, with another gap and another ranking of the magnetic orders. In our tests, r²SCAN's volumes for metals with moments on uranium ran from 4% too small to 7% too large.", "The moments on uranium are the spins alone, without the orbital moment, which opposes the spin and is usually as large or larger. The real moments on uranium, and their order, may be quite different, and in many such metals they vanish.", "Uranium has no stable isotope, so this crystal is radioactive.", "r²SCAN+rVV10 can give a metal moments that are too large, or that the real one lacks, and can choose the wrong order."], "caution": "Some of these results are doubtful; see the notes after them.", "values": {"formation_energy_eV_per_atom": -0.807, "energy_above_hull_meV_per_atom": 0, "cohesive_energy_eV_per_atom": 3.74, "band_gap_eV": 0.0, "states_at_fermi_level_per_eV_per_atom": 0.18, "unenhanced_sommerfeld_coefficient_mJ_per_K2_per_mol_of_atoms": 0.43, "density_g_per_cm3": 7.47, "volume_Å3_per_atom": 34.76, "magnetic_order": "ferromagnetic", "kind_of_order_is_decided_in_this_method": false, "net_moment_μB_per_formula_unit": 4.0, "formation_energy_with_spin_orbit_eV_per_atom": -0.777, "band_gap_with_spin_orbit_eV": 0.0, "states_at_fermi_level_with_spin_orbit_per_eV_per_atom": 0.18, "dimensions_of_bonding": 3, "is_polar": false, "nearest_neighbours_Å": {"U–Te": 3.05, "Na–Te": 3.2, "Tl–Te": 3.37}, "neighbours": {"Na": "6 Te (2 at 3.20 and 4 at 3.27 Å) [NaTe₆ octahedron, angles 86 to 94°]", "Tl1": "6 Te (2 at 3.37 and 4 at 3.48 Å) [TlTe₆ octahedron, angles 79 to 101°]", "Tl2": "6 Te (2 at 3.37, 2 at 3.46 and 2 at 3.47 Å) [TlTe₆ octahedron, angles 78 to 105°]", "U": "6 Te (2 at 3.05 and 4 at 3.07 Å) [UTe₆ octahedron, angles 85 to 95°]", "Te1": "2 U at 3.05 Å, 1 Na at 3.20 Å and 3 Tl (1 at 3.37 and 2 at 3.46 Å)", "Te2": "2 U at 3.07 Å, 1 Na at 3.27 Å and 3 Tl (1 at 3.37, 1 at 3.47 and 1 at 3.48 Å)"}, "lowest_mixture_of_other_formulas": [{"formula": "Tl2UTe3", "space_group": "C2/m", "share_of_atoms": 0.75, "formation_energy_eV_per_atom": -0.7, "structure_is_from": "Alexandria"}, {"formula": "Na2UTe3", "space_group": "C2/m", "share_of_atoms": 0.25, "formation_energy_eV_per_atom": -1.124, "structure_is_by_analogy": true}], "energy_above_that_mixture_meV_per_atom": -2}, "structure": {"cell": {"a": 7.741, "b": 13.341, "c": 8.464, "beta": 107.35}, "sites": [["Na", "2a", 0, 0, 0], ["Tl", "2d", 0, 0.5, 0.5], ["Tl", "4h", 0, 0.1587, 0.5], ["U", "4g", 0, 0.3321, 0], ["Te", "4i", 0.2804, 0, 0.7886], ["Te", "8j", 0.2492, 0.3231, 0.7776]], "relaxed_in": "r²SCAN+rVV10", "before_relaxation": {"source": "a calculated one from the Alexandria database", "space_group": "C2/m", "cell": {"a": 7.813, "b": 13.482, "c": 8.531, "beta": 107.48}, "sites": [["Na", "2a", 0, 0, 0], ["Tl", "2d", 0, 0.5, 0.5], ["Tl", "4h", 0, 0.1592, 0.5], ["U", "4g", 0, 0.332, 0], ["Te", "4i", 0.284, 0, 0.7915], ["Te", "8j", 0.2491, 0.3221, 0.7815]]}}, "notes_on_the_results": {"notes": ["The states at the Fermi level are averaged over about 0.1 eV. Its bands overlap so little that this average may be what gives it most of them, so they and the Sommerfeld coefficient are only rough.", "Through its 6 Te, Na shares edges with 6 Tl and 6 U, and corners with 6 Tl. Through its 6 Te, each Tl shares edges with 2 Na, 6 Tl and 4 U, and corners with 2 Na and 4 U. Through its 6 Te, U shares edges with 3 Na, 6 Tl and 3 U, and corners with 6 Tl.", "The relaxed crystal is itself among the listed phases, one from Alexandria.", "The magnetic order is undecided, since an order that lay near or below parallel spins in rougher runs has no final run on this structure.", "The gap depends on the magnetic order: on the k-points of the final runs in r²SCAN+rVV10, an order with opposed spins at +6.1 meV per U has a gap of about 0.4 eV, where the given order has none.", "It has no gap, as the valence and conduction bands overlap, by at least 0.07 eV. DFT can miss strong correlation in the 5f bands of uranium, so the real states at the Fermi level may be quite different.", "With spin–orbit coupling it has no gap, as the valence and conduction bands, of both spins together, overlap by at least 0.02 eV. Without it there is none, as they overlap by at least 0.07 eV. The two overlaps come from different k-points, so a change in them needn't all be the coupling's.", "Its bands, in r²SCAN+rVV10, touch or overlap only slightly, and that functional can close a real gap."]}, "run_times": {"relaxation_and_ground_state": ["The learned potential PET-OMat, first guess at the structure, which DFT may not use (12 atoms): 8 s on 4 vCPUs (AMD EPYC).", "r²SCAN+rVV10 single point (12 atoms, 3×3×3 k-mesh, spin-polarised): 40 s on 4 vCPUs (AMD EPYC).", "r²SCAN+rVV10 single point, 15 runs: from 6 s (12 atoms, 5×5×5 k-mesh, light settings) to 1.8 min (24 atoms, 64 k-points, spin-polarised, light settings) on 16 vCPUs, summing to 15 min.", "r²SCAN+rVV10 relaxation, 6 runs (spin-polarised): from 2.0 min (12 atoms, 245 k-points, 2 steps) to 23 min (24 atoms, 32 k-points, 7 steps) on 16 vCPUs, summing to 42 min.", "r²SCAN+rVV10 relaxation (24 atoms, 120 k-points, spin-polarised, 4 steps): 44 min on 32 vCPUs (AMD EPYC).", "r²SCAN+rVV10 single point, 7 runs (spin-polarised): from 23 s to 86 s (both of those: 12 atoms, 144 k-points, light settings) on 16 vCPUs, summing to 5.2 min.", "r²SCAN+rVV10 relaxation, with its SCF unconverged (24 atoms, 120 k-points, spin-polarised): 17 min on 16 vCPUs (AMD EPYC).", "r²SCAN+rVV10 single point with band energies, 3 runs (12 atoms, 245 k-points, spin-polarised): from 62 s (bands at 24 k-points) to 4.1 min (bands at 340 k-points) on 16 vCPUs, summing to 8.2 min.", "r²SCAN+rVV10 single point with density of states (12 atoms, 48 k-points, 384-point k-mesh for the density of states, spin-polarised): 8.9 min on 16 vCPUs (Intel Xeon).", "r²SCAN+rVV10+SOC single point with density of states (12 atoms, 48 k-points, 384-point k-mesh for the density of states): 23 min on 16 vCPUs (Intel Xeon).", "r²SCAN+rVV10+SOC single point with band energies (12 atoms, 48 k-points, bands at 19 k-points): 86 s on 16 vCPUs (Intel Xeon).", "Together these used 56 vCPU-hours."]}}